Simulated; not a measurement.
{"formula": "CsCu3MnSe4", "space_group": "P2_1/m", "property": "plasma frequency and Fermi velocity", "method": {"name": "r²SCAN", "program": "The DFT code and BoltzTraP2 26.3.1", "known_error": "In our tests on 28 metals, its plasma frequencies missed the measured ones by 13% in the median and were mostly too high, most of all in the magnets Fe and FeSn, at 1.7 and 2.6 times the measured."}, "notes": ["BoltzTraP2 interpolated the bands from 7618 irreducible k-points. The sums over the Fermi surface are at 300 K, without spin–orbit coupling. The plasma frequency is Drude's, unscreened. All electrons are taken to have one mean free path λ, which isn't calculated. Correlations that make electrons heavier are left out.", "These are the figures of the magnetic order that is given, and can change much with that order.", "The remaining notes are on the crystal's structure and ground state.", "r²SCAN can give a metal moments that are too large, or that the real one lacks, and can choose the wrong order."], "values": {"plasma_frequency_eV": 1.0, "rms_fermi_velocity_1e5_m_per_s": 1.75, "resistivity_times_mean_free_path_1e-16_ohm_m2": 97.2, "lowest_plasma_frequency_eV": 0.6, "highest_plasma_frequency_eV": 1.33, "resistivity_times_mean_free_path_along_best_axis_1e-16_ohm_m2": 61.5, "resistivity_times_mean_free_path_along_worst_axis_1e-16_ohm_m2": 210, "spin_polarisation_of_current_percent": 99}, "structure": {"cell": {"a": 5.774, "b": 7.648, "c": 10.416, "beta": 106.49}, "sites": [["Cs", "2e", 0.1879, 0.25, 0.382], ["Cu", "2e", 0.1454, 0.25, 0.7963], ["Cu", "4f", 0.2789, 0.0088, 0.9979], ["Mn", "2e", 0.649, 0.25, 0.7901], ["Se", "2e", 0.8049, 0.25, 0.6049], ["Se", "2e", 0.9887, 0.25, 0.0011], ["Se", "4f", 0.4002, 0.5063, 0.7944]], "relaxed_in": "r²SCAN", "starting_structure": "a calculated one from the Open Quantum Materials Database"}, "ground_state": {"method": "r²SCAN", "program": "dft", "energy_above_hull_meV_per_atom": 28, "magnetic_order": "ferromagnetic"}, "notes_on_the_results": {"notes": ["The plasma frequency is 1.33 eV along b, 0.95 along a and 0.60 normal to the ab plane, with a root mean square of 1.00.", "The resistivity times λ is 61.5 × 10⁻¹⁶ Ω m² along b, 102 at 2° from a and 210 at 2° from the normal to the ab plane, with a harmonic mean of 97.2.", "The mean plasma frequency is 1.00 eV for the majority spin and 0.07 eV for the minority spin, which add in squares. In these sums the two spins have 0.30 and 0.00 states per eV and atom. With one relaxation time, the current's spin polarisation is 99%, in favour of the majority spin."]}, "run_times": {"this_property": ["r²SCAN single point with band energies, 44 runs (18 atoms, 224 k-points, spin-polarised): from 2.0 min (bands at 56 k-points) to 8.1 min (bands at 331 k-points) on 16 vCPUs (Intel Xeon), summing to 2.4 h.", "BoltzTraP2, band interpolation and Boltzmann transport, 5 runs (18 atoms): from 3 s (15 bands, 56 irreducible k-points) to 85 s (16 bands, 2,737 irreducible k-points) on 4 vCPUs, summing to 1.7 min.", "BoltzTraP2, band interpolation and Boltzmann transport (18 atoms, 16 bands, 7,618 irreducible k-points): 4.1 min on 32 vCPUs (AMD EPYC).", "Together these used 40 vCPU-hours."]}}